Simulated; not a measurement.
{"formula": "C10H12I2N2", "space_group": "P-1", "property": "relaxed structure and formation energy", "method": {"name": "r²SCAN+rVV10", "program": "dft", "known_error": "On molecular and organic crystals with hydrogen in our tests, none with a Hubbard U, it put 14 formation energies 0.1 eV per atom below their measured enthalpies, and made volumes 5% too small, on average. Its competing phases and elements may have used any of our builds. Put on one zero, their energies agreed within 0.13 meV per atom in nine of ten, but about one magnetic run in fifty ended in another state."}, "notes": ["The values with spin–orbit coupling rest on a further run, with no atom moved. All the others leave it out.", "The hull is built from a list of measured and predicted phases of these elements, in the same method. Most of those were relaxed by a learned potential and then loosely by DFT, which in a few left the potential's cell as it was.", "The formation energy leaves out zero-point energy, which matters with so much hydrogen, and in our tests those of compounds rich in N–H bonds lay 0.06 to 0.19 eV per atom below their measured enthalpies.", "The cohesive energy is relative to free atoms, and not to free molecules.", "An organic compound can lie far above the hull and still keep, since its bonds change only over high barriers.", "The groups are judged by their atoms' distances, and leave out bonds to metals.", "A label such as C1 counts that element's sites, in the structure's order.", "The formation energy is relative to graphite, H₂ molecules, N₂ molecules and solid I₂.", "Our list of phases has no other structure of this formula, so none was compared.", "In a crystal of molecules, the gap in r²SCAN+rVV10 was typically 35 to 45% narrower than by G₀W₀ in our tests.", "With spin–orbit coupling a gap in r²SCAN+rVV10 is usually too narrow, so it needn't be nearer the real one than the gap without."], "structure": {"cell": {"a": 7.161, "b": 9.048, "c": 10.871, "alpha": 68.06, "beta": 74.51, "gamma": 67.91}, "sites": [["C", "2i", 0.2351, 0.1628, 0.1956], ["C", "2i", 0.2401, 0.0813, 0.1105], ["C", "2i", 0.2491, 0.3281, 0.1486], ["C", "2i", 0.2573, 0.1594, 0.9715], ["C", "2i", 0.2529, 0.4098, 0.0067], ["C", "2i", 0.2515, 0.5785, 0.9512], ["C", "2i", 0.2509, 0.6662, 0.0299], ["C", "2i", 0.2598, 0.3218, 0.9213], ["C", "2i", 0.2614, 0.4223, 0.2242], ["C", "2i", 0.2599, 0.5857, 0.1673], ["H", "2i", 0.0862, 0.1398, 0.3922], ["H", "2i", 0.1836, 0.9606, 0.3561], ["H", "2i", 0.1628, 0.3148, 0.4277], ["H", "2i", 0.2276, 0.9556, 0.1524], ["H", "2i", 0.2487, 0.7958, 0.9855], ["H", "2i", 0.2502, 0.6376, 0.8441], ["H", "2i", 0.2627, 0.0934, 0.9048], ["H", "2i", 0.2646, 0.387, 0.8145], ["H", "2i", 0.2689, 0.6511, 0.2303], ["H", "2i", 0.3054, 0.4325, 0.4011], ["H", "2i", 0.3432, 0.0364, 0.3792], ["H", "2i", 0.4199, 0.243, 0.3794], ["N", "2i", 0.2108, 0.0717, 0.3385], ["N", "2i", 0.2894, 0.3469, 0.3657], ["I", "2i", 0.2177, 0.6508, 0.5277], ["I", "2i", 0.2739, 0.0059, 0.6737]], "relaxed_in": "r²SCAN+rVV10", "before_relaxation": {"source": "a measured one from the Crystallography Open Database", "space_group": "P-1", "cell": {"a": 7.253, "b": 9.159, "c": 10.897, "alpha": 68.08, "beta": 75.76, "gamma": 68.87}, "sites": [["C", "2i", 0.2313, 0.1636, 0.1979], ["C", "2i", 0.2344, 0.0851, 0.1136], ["C", "2i", 0.2483, 0.3271, 0.152], ["C", "2i", 0.2524, 0.1608, 0.9747], ["C", "2i", 0.2522, 0.4067, 0.0114], ["C", "2i", 0.2533, 0.5741, 0.9562], ["C", "2i", 0.254, 0.6601, 0.0324], ["C", "2i", 0.2567, 0.3198, 0.9259], ["C", "2i", 0.2614, 0.4201, 0.227], ["C", "2i", 0.2634, 0.5816, 0.1697], ["H", "2i", 0.1023, 0.1347, 0.3813], ["H", "2i", 0.18, 0.98, 0.3511], ["H", "2i", 0.1845, 0.3138, 0.4157], ["H", "2i", 0.2243, 0.9785, 0.1485], ["H", "2i", 0.2484, 0.7707, 0.9946], ["H", "2i", 0.2535, 0.6253, 0.8647], ["H", "2i", 0.2612, 0.1037, 0.9176], ["H", "2i", 0.2626, 0.373, 0.8343], ["H", "2i", 0.271, 0.6388, 0.2222], ["H", "2i", 0.3027, 0.4209, 0.3974], ["H", "2i", 0.3147, 0.0487, 0.3752], ["H", "2i", 0.3989, 0.26, 0.3786], ["N", "2i", 0.2045, 0.0729, 0.3403], ["N", "2i", 0.2897, 0.3464, 0.3686], ["I", "2i", 0.216, 0.6511, 0.5285], ["I", "2i", 0.2805, 0.0051, 0.6733]]}}, "values": {"formation_energy_eV_per_atom": -0.116, "energy_above_hull_meV_per_atom": 164, "cohesive_energy_eV_per_atom": 4.64, "band_gap_eV": 2.61, "gap_is_direct": false, "least_direct_gap_eV": 2.63, "density_g_per_cm3": 2.3, "volume_Å3_per_atom": 11.51, "magnetic_order": "none", "formation_energy_with_spin_orbit_eV_per_atom": -0.114, "band_gap_with_spin_orbit_eV": 2.4, "least_direct_gap_with_spin_orbit_eV": 2.42, "covalent_groups_of_non_metals_per_formula_unit": {"C10H12N2": 1}, "dimensions_of_bonding": 0, "is_polar": false, "nearest_neighbours_Å": {"H–N": 1.03, "C–H": 1.08, "C–C": 1.37, "H–I": 2.49}, "neighbours": {"C1 and C9": "2 C at 1.37 to 1.42 Å and 1 N at 1.46 to 1.47 Å", "C2, C4, C6, C7, C8 and C10": "1 H at 1.08 to 1.09 Å and 2 C at 1.37 to 1.41 Å (C–C–C 119 to 121°)", "C3 and C5": "3 C at 1.41 to 1.44 Å", "H1": "1 N at 1.05 Å, facing 1 I at 2.49 Å (N–H···I 168°)", "H2, H3, H10, H11 and H12": "1 N at 1.03 to 1.04 Å, facing 1 I at 2.55 to 2.69 Å (N–H···I 144 to 160°)", "H4, H5, H6, H7, H8 and H9": "1 C at 1.08 to 1.09 Å", "N1 and N2": "3 H at 1.03 to 1.05 Å and 1 C at 1.46 to 1.47 Å", "I1": "3 H (1 at 2.49, 1 at 2.55 and 1 at 2.61 Å)", "I2": "2 H at 2.55 and 2.61 Å (49° apart)"}, "lowest_mixture_of_other_formulas": [{"formula": "NH4I", "space_group": "P4/nmm", "share_of_atoms": 0.462, "formation_energy_eV_per_atom": -0.499, "structure_is_from": "the Materials Project"}, {"formula": "C", "share_of_atoms": 0.346}, {"formula": "CH4", "space_group": "I-43m", "share_of_atoms": 0.192, "formation_energy_eV_per_atom": -0.258, "structure_is_from": "the Materials Project"}], "energy_above_that_mixture_meV_per_atom": 164}, "measured": ["Measured at an unlisted temperature: a = 7.253 Å, b = 9.159 Å, c = 10.897 Å, α = 68.08°, β = 75.76° and γ = 68.87° (Lemmerer et al., Acta Crystallographica C, 2008; COD 2016751). The relaxed volume is 3.6% smaller. In the measured cell, the relaxed fractional coordinates put every atom but H within 0.06 Å of its measured place, and every H within 0.22 Å. A measured place of H is often rough, above all where it was found with X-rays, which hardly see H and put it too near the atom that it is bonded to."], "notes_on_the_results": {"notes": ["DFT reaches this structure both by itself and after a learned potential has taken the relaxation's first steps. No distortion of lower symmetry was looked for, except any that an order of spins or orbitals brings, so the crystal may be unstable against one.", "The strongest bonds, judged by their lengths, form separate C₁₀H₁₂N₂ groups and single I atoms, and the shortest contact between those is H–H at 2.48 Å. That joins two of one kind of part, and not parts of different kinds. Between atoms other than H it is C–C at 3.30 Å.", "No moments survive from a start with parallel spins.", "The band gap is indirect, from a point near k = (0.17, 0.47, 0.22) to a point near k = (0.41, −0.2, 0.41). At their nearest, the two edges' k-points lie 0.27 Å⁻¹ apart. The least direct gap lies at a point near k = (0.36, −0.25, 0.37). Here k is in the reciprocal axes of the conventional cell."]}, "run_times": {"relaxation_and_ground_state": ["The learned potential PET-MAD, first guess at the structure, which DFT may not use (52 atoms): 35 s on 4 vCPUs (Intel Xeon).", "r²SCAN+rVV10 single point, 3 runs (52 atoms): from 6 s (12 k-points) to 25 s (18 k-points, spin-polarised) on 16 vCPUs, summing to 45 s.", "r²SCAN+rVV10 relaxation, 4 runs (52 atoms): from 15 s (12 k-points, 8 steps) to 30 s (18 k-points, 11 steps) on 16 vCPUs, summing to 83 s.", "r²SCAN+rVV10 single point with band energies, 3 runs (52 atoms, 18 k-points): from 17 s (bands at 30 k-points) to 44 s (bands at 94 k-points) on 16 vCPUs, summing to 80 s.", "r²SCAN+rVV10+SOC single point with band energies, 2 runs (52 atoms, 12 k-points): 25 s (bands at 17 k-points) and 33 s (with a search for the band edges over many further k-points) on 16 vCPUs (AMD EPYC).", "Together these used 73 vCPU-minutes."]}}